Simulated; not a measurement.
{"formula": "SrV(AsO4)2", "space_group": "C2/m", "property": "relaxed structure and formation energy", "method": {"name": "r²SCAN+U (U = 1 eV on V)", "program": "dft", "known_error": "On oxides and halides with a U in our tests, it missed measured formation enthalpies by 0.03 eV per atom and volumes by 1% on average. Its competing phases and elements may have used any of our builds. Put on one zero, their energies agreed within 0.13 meV per atom in nine of ten, but about one magnetic run in fifty ended in another state."}, "notes": ["The hull is built from a list of measured and predicted phases of these elements, in the same method. Most of those were relaxed by a learned potential and then loosely by DFT, which in a few left the potential's cell as it was.", "The energies of the metals with a U, and of O₂, F₂ and Cl₂, each have a shift that is fitted to measured formation enthalpies.", "A label such as O1 counts that element's sites, in the structure's order.", "The formation energy is relative to fcc Sr (ferromagnetic in r²SCAN, unlike the real metal; the moments lower that metal by about 8 meV per Sr atom), V's fitted energy, black As (not its usual form) and O₂'s fitted energy.", "Our list of phases has no other structure of this formula, so none was compared.", "Its gap is called direct or indirect in the zone of the magnetic cell, which is twice as large as the crystal's primitive cell and folds its bands.", "In our tests on six oxides and oxyhalides of Ti or V with one d electron, the gap in r²SCAN with a U was 0.1 to 0.7 eV too narrow in three, but about 0.8 too wide in the three whose measured gaps are only 0.1 to 0.2 eV.", "r²SCAN+U can choose the wrong magnetic order, or give one to a crystal that really has none.", "A U can give moments to a compound with one d electron that really has none, as it does the metal SrVO₃, and VO₂, whose ions really pair."], "caution": "Some of these results are doubtful; see the notes after them.", "structure": {"cell": {"a": 8.063, "b": 5.452, "c": 7.413, "beta": 94.12}, "sites": [["Sr", "2a", 0, 0, 0], ["V", "2c", 0, 0, 0.5], ["As", "4i", 0.3719, 0, 0.713], ["O", "4i", 0.2291, 0, 0.5327], ["O", "4i", 0.3031, 0, 0.9177], ["O", "8j", -0.0104, 0.2435, 0.6944]], "relaxed_in": "r²SCAN+U (U = 1 eV on V)", "before_relaxation": {"source": "a calculated one from the Open Quantum Materials Database", "space_group": "C2/m", "cell": {"a": 7.944, "b": 5.398, "c": 7.313, "beta": 94.75}, "sites": [["Sr", "2a", 0, 0, 0], ["V", "2c", 0, 0, 0.5], ["As", "4i", 0.375, 0, 0.7155], ["O", "4i", 0.2378, 0, 0.5204], ["O", "4i", 0.3077, 0, 0.9269], ["O", "8j", 0.0013, 0.2417, 0.6995]]}}, "values": {"formation_energy_eV_per_atom": -2.121, "energy_above_hull_meV_per_atom": 30, "band_gap_eV": 1.51, "gap_is_direct": false, "least_direct_gap_eV": 1.64, "density_g_per_cm3": 4.25, "volume_Å3_per_atom": 13.54, "magnetic_order": "antiferromagnetic", "kind_of_order_is_decided_in_this_method": true, "net_moment_μB_per_formula_unit": 0.0, "dimensions_of_bonding": 3, "is_polar": false, "nearest_neighbours_Å": {"As–O": 1.65, "V–O": 1.85, "Sr–O": 2.56}, "neighbours": {"Sr": "10 O (2 at 2.56, 4 at 2.62 and 4 at 3.19 Å)", "V": "6 O (2 at 1.85 and 4 at 1.97 Å) [VO₆ octahedron, angles 85 to 95°]", "As": "4 O (1 at 1.65 and 3 at 1.70 Å) [AsO₄ tetrahedron, angles 107 to 118°]", "O1": "1 As at 1.70 Å and 1 V at 1.85 Å (As–O–V 136°)", "O2": "1 As at 1.65 Å and 3 Sr (1 at 2.56 and 2 at 3.19 Å)", "O3": "1 As at 1.70 Å, 1 V at 1.97 Å (As–O–V 132°) and 1 Sr at 2.62 Å"}, "shortest_distances_of_other_pairs_Å": {"Sr–As": 3.56, "Sr–V": 3.71}, "lowest_mixture_of_other_formulas": [{"formula": "Sr(VO)2(AsO4)2", "space_group": "P2_12_12_1", "share_of_atoms": 0.625, "formation_energy_eV_per_atom": -2.221, "structure_is_from": "the Materials Project"}, {"formula": "SrAs2O6", "space_group": "P6_3/mcm", "share_of_atoms": 0.375, "formation_energy_eV_per_atom": -2.033, "structure_is_from": "the Materials Project"}], "energy_above_that_mixture_meV_per_atom": 30}, "notes_on_the_results": {"notes": ["DFT reaches this structure both by itself and after a learned potential has taken the relaxation's first steps. Its relaxation looked for no distortion of lower symmetry, except any that an order of spins or orbitals brings. A separate calculation of its harmonic phonons, in the same method, gave an imaginary mode. That may mean that the crystal would distort at 0 K, but in a metal or a magnet it can also be only an error of that calculation. These values are for the structure as given.", "Through its 10 O, Sr shares edges with 6 Sr, 2 V and 4 As, and corners with 2 As. Through its 6 O, V shares edges with 2 Sr, and corners with 6 As. Through its 4 O, As shares edges with 2 Sr, and corners with 1 Sr and 3 V.", "Occupations of the d shells' natural orbitals, out of 1 for each spin, with U = 1 eV on V: V, majority 0.98, 0.34, 0.30, 0.23, 0.20 and minority 0.30, 0.27, 0.19, 0.17, 0.10.", "The electrons with a U may settle in several states, and this is the lowest that a search found in this cell."]}, "run_times": {"relaxation_and_ground_state": ["The learned potential PET-OMat, first guess at the structure, which DFT may not use (12 atoms): 10 s on 4 vCPUs (AMD EPYC).", "r²SCAN+U single point, 14 runs: from 8 s (12 atoms, 63 k-points, light settings) to 38 s (24 atoms, 32 k-points, spin-polarised, light settings) on 4 vCPUs, summing to 4.0 min.", "r²SCAN+U single point, 6 runs (spin-polarised): from 10 s (24 atoms, 36 k-points, light settings) to 24 s (24 atoms, 128 k-points) on 16 vCPUs (AMD EPYC), summing to 88 s.", "r²SCAN+U search for the lowest filling of the orbitals, 3 runs (spin-polarised, light settings): from 14 s (12 atoms, 18 k-points) to 16 s (24 atoms, 12 k-points) on 4 vCPUs (AMD EPYC), summing to 46 s.", "r²SCAN+U relaxation, 2 runs (12 atoms, spin-polarised): 15 s (48 k-points, 7 steps) and 16 s (63 k-points, 8 steps) on 16 vCPUs (AMD EPYC).", "r²SCAN+U single point with band energies, 3 runs (24 atoms, 128 k-points, spin-polarised): from 30 s (bands at 15 k-points) to 80 s (bands at 146 k-points) on 16 vCPUs (AMD EPYC), summing to 2.7 min.", "Together these used 95 vCPU-minutes."]}}